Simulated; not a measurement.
{"formula": "La2YAg5", "space_group": "I4/mmm", "property": "Bader charges", "method": {"name": "r²SCAN, with Bader's analysis of the density", "program": "our DFT code", "known_error": "In our tests on over 100 crystals, our DFT code's and VASP's mean charges of an element differed by 0.01 e in the median, and by about 0.3 e at most, in perchlorates, where our DFT code's match a calculation with all the electrons."}, "notes": ["Sites are numbered by element in the order of the structure's list, and are given only where an element's atoms differ by 0.05 e or more.", "A Bader charge is not an oxidation state: in a salt it's usually smaller, and in an alloy it also counts how the atoms share the space.", "Our own script averages the atoms' charges, and gives any maximum of the density on a bond between two like atoms of a non-metal or metalloid to those atoms.", "Electrons between the atoms, as in an electride, count as an atom's unless the density has a maximum there."], "structure": {"cell": {"a": 5.157, "c": 14.552}, "sites": [["La", "4e", 0, 0, 0.2743], ["Y", "2a", 0, 0, 0], ["Ag", "2b", 0, 0, 0.5], ["Ag", "8g", 0, 0.5, 0.1062]], "relaxed_in": "r²SCAN", "starting_structure": "a calculated one from the Alexandria database"}, "values": {"mean_charges_e": {"La": 1.31, "Y": 1.67, "Ag": -0.86}, "charges_of_unlike_sites_e": {"Ag1": -0.29, "Ag2": -1.0}, "mean_basin_volumes_Å3": {"La": 24.5, "Y": 16.4, "Ag": 25.6}}, "ground_state": {"method": "r²SCAN", "program": "our DFT code", "energy_above_hull_meV_per_atom": 100, "magnetic_order": "none"}, "run_times": {"this_property": ["Our DFT code, r²SCAN single point with Bader charges (8 atoms, 512 k-points): 38 s on 4 vCPUs (Intel Xeon)."]}}